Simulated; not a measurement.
{"formula": "ZnV2O6", "space_group": "C2/m", "property": "infrared spectrum", "method": {"name": "r²SCAN, from the harmonic vibrations at Γ and the Born charges", "program": "dft", "known_error": "In our tests of r²SCAN on 200 measured infrared and Raman lines of 41 crystals, half of the frequencies were within 1.6% and nine in ten within 7%, soft ones worst, but no intensity was compared with a measurement."}, "notes": ["By symmetry, the optical modes are 8Ag + 4Bg, seen in Raman spectra alone; and 4Au + 8Bu, seen in infrared spectra alone.", "The lines are at their harmonic, transverse frequencies. Stability away from Γ wasn't calculated. Only some are described one by one, mostly the strongest. Intensities are areas, averaged over directions and for a mole of the formula as it's written. A relative one has the largest as 100, and is null where symmetry forbids the line. Brackets give the direction of the field that is absorbed. Only the main shares of the kinetic energy are given. A line with no motion named may still stretch bonds.", "The remaining notes are on the crystal's structure and ground state.", "A measured crystal that otherwise matches it is reported with a distortion to a lower symmetry, which the calculated one lacks.", "In our tests on thirteen oxides of pentavalent V, the gap in r²SCAN was from 13% narrower than the measured one to 30% wider, and more often wider."], "values": {"infrared_active_lines": 12, "strongest_line_cm-1": 523, "its_intensity_km_per_mol": 4563, "total_intensity_km_per_mol": 11130, "highest_polar_longitudinal_frequency_cm-1": 987, "lines": [{"frequency_cm-1": 74, "symmetry": "Au (∥ b)", "relative_intensity": 2, "raman_active": false, "kinetic_energy": "Zn 75%, V 15%"}, {"frequency_cm-1": 130, "symmetry": "Bu (⊥ b)", "relative_intensity": 8, "raman_active": false, "kinetic_energy": "Zn 73%, O 20%"}, {"frequency_cm-1": 180, "symmetry": "Bu (⊥ b)", "relative_intensity": 5, "raman_active": false, "kinetic_energy": "O 51%, Zn 38%"}, {"frequency_cm-1": 286, "symmetry": "Au (∥ b)", "relative_intensity": 20, "raman_active": false, "kinetic_energy": "O 70%, V 30%"}, {"frequency_cm-1": 395, "symmetry": "Bu (⊥ b)", "relative_intensity": 4, "raman_active": false, "kinetic_energy": "O 83%, Zn 16%"}, {"frequency_cm-1": 523, "symmetry": "Au (∥ b)", "relative_intensity": 100, "raman_active": false, "kinetic_energy": "O 85%", "motion": "stretches V–O"}, {"frequency_cm-1": 535, "symmetry": "Bu (⊥ b)", "relative_intensity": 12, "raman_active": false, "kinetic_energy": "O 70%, V 28%"}, {"frequency_cm-1": 824, "symmetry": "Bu (⊥ b)", "relative_intensity": 59, "raman_active": false, "kinetic_energy": "O 72%, V 28%", "motion": "stretches V–O"}, {"frequency_cm-1": 881, "symmetry": "Bu (⊥ b)", "relative_intensity": 28, "raman_active": false, "kinetic_energy": "O 86%", "motion": "stretches V–O"}, {"frequency_cm-1": 950, "symmetry": "Ag", "relative_intensity": null, "raman_active": true, "kinetic_energy": "O 83%, V 17%", "motion": "stretches V–O"}], "all_absorbing_lines_cm-1": [74, 130, 180, 284, 286, 314, 374, 395, 523, 535, 824, 881], "their_relative_intensities": [2, 8, 5, 1, 20, 1, 3, 4, 100, 12, 59, 28]}, "structure": {"cell": {"a": 9.265, "b": 3.478, "c": 6.633, "beta": 110.35}, "sites": [["Zn", "2a", 0, 0, 0], ["V", "4i", 0.1958, 0, 0.6607], ["O", "4i", 0.0379, 0, 0.7276], ["O", "4i", 0.3059, 0, 0.4325], ["O", "4i", 0.3458, 0, 0.8888]], "relaxed_in": "r²SCAN", "starting_structure": "a measured one from the Crystallography Open Database"}, "ground_state": {"method": "r²SCAN", "program": "dft", "energy_above_hull_meV_per_atom": 4, "magnetic_order": "none"}, "notes_on_the_results": {"notes": ["The Born charges, as means over directions and each element's atoms, are 2.78 for Zn, 5.05 for V and −2.15 for O.", "The remaining notes are on the crystal's structure and ground state.", "The crystal's relaxation began in space group C2 with 9 atoms in the primitive cell, and ended within 0.03 Å of the higher symmetry of space group C2/m."]}, "run_times": {"this_property": ["r²SCAN DFPT Γ-point phonons, permittivity and Born charges with their ground state (9 atoms, 144 k-points, 576-point k-mesh for the field's response in a reduced basis): 3.9 min on 16 vCPUs (AMD EPYC)."]}}